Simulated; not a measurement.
{"formula": "CaCuSb", "space_group": "P6_3/mmc", "property": "band gap", "method": {"name": "HSE06, without phonons or spin–orbit coupling, but for the values that name the coupling", "program": "dft", "known_error": "In our tests on 80 compounds of Cu or Ag, HSE06 missed the measured gap by 0.35 eV on average, and was usually too narrow."}, "notes": ["The change that spin–orbit coupling makes to the gap is from HSE06 made self-consistent with it."], "caution": "The crystal's structure or ground state is in some doubt; see the notes after the results.", "structure": {"cell": {"a": 4.431, "c": 8.24}, "sites": [["Ca", "2a", 0, 0, 0], ["Cu", "2c", "1/3", "2/3", 0.25], ["Sb", "2d", "1/3", "2/3", 0.75]], "relaxed_in": "r²SCAN", "starting_structure": "a measured one from the Crystallography Open Database"}, "values": {"band_gap_eV": 0.29, "gap_type": "indirect", "valence_top_at": "Γ", "conduction_bottom_at": "M", "least_direct_gap_eV": 1.19, "least_direct_gap_at": "Γ", "band_gap_with_spin_orbit_eV": 0.1, "least_direct_gap_with_spin_orbit_eV": 1.0}, "ground_state": {"method": "r²SCAN", "program": "dft", "energy_above_hull_meV_per_atom": 0, "band_gap_eV": 0.0, "band_gap_with_spin_orbit_eV": 0.0, "magnetic_order": "none"}, "notes_on_the_results": {"notes": ["The remaining notes are on the crystal's structure and ground state.", "The ground state's bands, in r²SCAN, touch or overlap only slightly, and that functional can close a real gap.", "Spin–orbit coupling takes the ground state's density of states at the Fermi level from 0.02 to 0.06 per eV per atom."]}, "run_times": {"this_property": ["HSE06 single point with band energies (6 atoms, 144 k-points, bands at 1 k-point): 29 s on 16 vCPUs (Intel Xeon).", "HSE06+SOC single point (6 atoms, 144 k-points): 99 s on 16 vCPUs (AMD EPYC).", "HSE06+SOC single point with band energies (6 atoms, 144 k-points, bands at 3 k-points): 2.7 min on 16 vCPUs (AMD EPYC).", "Together these used 78 vCPU-minutes."]}}